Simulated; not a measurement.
{"formula": "C10H12F8", "space_group": "P2_1/c", "property": "orbital make-up of the electronic states", "method": {"name": "r²SCAN+rVV10, with Löwdin's projections of the states", "program": "our DFT code", "known_error": "In our tests on 61 crystals, our DFT code and VASP agreed within 0.05 eV on a centre and 1 point on a share nine times in ten, but another choice of orbitals often changes a share by 10 to 60% of itself, and typically moves a centre by 0.1 eV, or by 0.3 for an early metal's d and 0.7 for a metal's p."}, "notes": ["Our DFT code projects the states on free atoms' orbitals, made orthogonal by Löwdin's method, and our own script averages over energy, so counts and shares are approximate.", "A shell's centre is the mean energy of the middle 80% of its filled states, over all its element's atoms, and its marks are the means around their 10% and 90% points. Its count includes its share of the bonds, so a formally empty shell has one too.", "What a shell has below the lowest energy that is counted, as in the 2s bands of N, O and F, is left out, so its count can be short.", "Energies are from the valence-band top, and states are counted down to −12 eV. A shell may have gaps between its marks, so its centre is a mean and needn't be a level. Weight in a distant band can pull a mark far out, and the centre too.", "The shares of the highest filled and the lowest empty state are means over any states that are degenerate with them. Those within 0.3 eV can differ, since a flatter band nearby can outweigh that state.", "The remaining notes are on the crystal's structure and ground state.", "In a crystal of molecules, the gap in r²SCAN+rVV10 was typically 35 to 45% narrower than by G₀W₀ in our tests."], "caution": "Some of these results are doubtful; see the notes after them.", "structure": {"cell": {"a": 6.604, "b": 10.514, "c": 8.762, "beta": 123.44}, "sites": [["C", "4e", 0.0298, 0.1034, 0.2248], ["C", "4e", 0.2943, 0.0901, 0.3822], ["C", "4e", 0.3039, 0.008, 0.5319], ["C", "4e", 0.3927, 0.2221, 0.4607], ["C", "4e", 0.4378, 0.026, 0.3128], ["H", "4e", 0.1997, 0.579, 0.9689], ["H", "4e", 0.2164, 0.0581, 0.5897], ["H", "4e", 0.2635, 0.2241, 0.9757], ["H", "4e", 0.3404, 0.5588, 0.7351], ["H", "4e", 0.4365, 0.7149, 0.9069], ["H", "4e", 0.4471, 0.0888, 0.2178], ["F", "4e", 0.0009, 0.178, 0.0888], ["F", "4e", 0.0744, 0.0094, 0.8515], ["F", "4e", 0.106, 0.6562, 0.2195], ["F", "4e", 0.4388, 0.2077, 0.8472]], "relaxed_in": "r²SCAN+rVV10", "starting_structure": "a measured one from the Crystallography Open Database"}, "values": {"filled_shells": {"C 2p": {"electrons_per_atom": 2.6, "centre_eV": -3.73, "lower_mark_eV": -8.5, "upper_mark_eV": -0.5}, "H 1s": {"electrons_per_atom": 0.7, "centre_eV": -3.69, "lower_mark_eV": -9.6, "upper_mark_eV": -0.4}, "F 2p": {"electrons_per_atom": 5.4, "centre_eV": -4.17, "lower_mark_eV": -8.2, "upper_mark_eV": -1.6}}, "shares_within_0.3_eV_of_the_valence_band_top_percent": {"C 2p": 56, "H 1s": 23, "F 2p": 18, "the rest": 2}, "shares_within_0.3_eV_of_the_conduction_band_bottom_percent": {"C 2p": 30, "H 1s": 28, "F 2p": 5, "the rest": 37}, "shares_of_the_highest_filled_state_percent": {"C 2p": 51, "H 1s": 23, "F 2p": 23, "the rest": 2}, "shares_of_the_lowest_empty_state_percent": {"H 1s": 36, "C 2p": 21, "F 2p": 2, "the rest": 40}}, "ground_state": {"method": "r²SCAN+rVV10", "program": "our DFT code", "energy_above_hull_meV_per_atom": 176, "magnetic_order": "none"}, "notes_on_the_results": {"notes": ["The rest of the states lies in shells that aren't named, such as most elements' outer s, or in no orbital, as between the atoms. At the lowest empty state it is so large that the named shells are a poor description.", "The remaining notes are on the crystal's structure and ground state.", "Its volume ends 10% smaller than in the measured structure from which it began. The calculation leaves out thermal and zero-point expansion."]}, "run_times": {"this_property": ["Our DFT code, r²SCAN+rVV10 single point with density of states (60 atoms, 48 k-points, 432-point k-mesh for the density of states): 3.4 min on 16 vCPUs (Intel Xeon)."]}}